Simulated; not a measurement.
{"formula": "TiSe", "space_group": "Pnma", "property": "a calculation that gave no result", "of": {"calculation": "a search for hops in a learned potential", "settings": {"ion": "Se", "by": "interstitial"}}, "method": {"name": "a search for hops in a learned potential, for the crystal as relaxed in r²SCAN", "program": "UPET 0.3.1, and the DFT code"}, "notes": ["The remaining notes are on the crystal's structure and ground state.", "A real form can lie above another if it is made at high pressure or temperature. DFT can also misrank two forms, as r²SCAN puts rutile above anatase, and hcp Co above bcc."], "caution": "The crystal's structure or ground state is in some doubt; see the notes after the results.", "structure": {"cell": {"a": 6.464, "b": 3.492, "c": 6.232}, "sites": [["Ti", "4c", 0.0057, 0.25, 0.192], ["Se", "4c", 0.217, 0.25, 0.5832]], "relaxed_in": "r²SCAN", "starting_structure": "a measured one from the Crystallography Open Database"}, "ground_state": {"method": "r²SCAN", "program": "dft", "energy_above_hull_meV_per_atom": 13, "magnetic_order": "antiferromagnetic"}, "notes_on_the_results": {"notes": ["No barrier is given for interstitial Se, since the search in the learned potential failed to reach the saddle of a hop that may decide the barrier. So DFT had no sound path to calculate. The search ran in the learned potential PET-OMat, in a supercell of 48 atoms that repeats every 9.0 Å, with the crystal's lattice held. The interstitial and its saddles were then relaxed again in a cell of 288 atoms (16.6 Å), whose energies are given. The interstitial can rest in several forms. Form A is a pair of Se atoms 2.30 Å apart that share one Se site. Form B, which is 0.09 eV higher, is at (0.19, 0.75, 0.41), with 6 Ti at 2.53 to 2.62 Å and 4 Se at 2.59 to 2.83 Å. Energies are counted from the interstitial's lowest form. The interstitial's lowest hops are one from form A to form B, in which 2 atoms move together, by 2.55 and 1.03 Å, with its saddle at 0.49 eV (0.80 in the smaller cell); one from form A to form B, in which 3 atoms move together, by 2.76, 2.04 and 1.03 Å, at 0.50 eV (0.80 in the smaller cell); one from form A to form B, in which 3 atoms move together, by 2.70, 2.15 and 1.27 Å, at 0.58 eV; one from form A to form B, in which 2 atoms move together, by 1.62 and 1.27 Å, at 0.58 eV; one from form A to form A, in which 3 atoms move together, by 2.14, 1.27 and 1.03 Å, at 0.59 eV (0.85 in the smaller cell). Of 15 candidate hops, 10 were followed to a saddle. The search dropped 2 of the 15 beforehand, for lying over about 5 eV halfway or for sliding to another resting place. As the potential relaxes them, without DFT, the hops that it followed to a saddle cross the crystal in the bc plane at 0.50 eV, which is at best an upper limit. That figure doesn't count as a value. Halfway along, and roughly relaxed by the potential in the smaller cell, one hop whose saddle wasn't reached lies at 1.10 eV. The search broke down there, so that is no result. Every barrier, place, length and energy here, but the perfect crystal's, comes from structures that the learned potential relaxed and DFT didn't. Fixed settings of the search for hops, unless a run says otherwise: BFGS relaxes the defect's forms to 0.015 eV/Å or for 150 steps, whichever comes first. Each hop is first relaxed halfway along, in up to 5 of the roomiest ways past the atoms in between. Only hops that may bear on a barrier, and a few more, get a band, by one of those ways. Another way gets one only if its middle lies below that band's top, so a lower way can be missed. A band starts with 5 to 9 images between its ends, and has springs of 1 eV/Å² and the improved tangent. FIRE moves it to 0.3 eV/Å or for 25 steps, and then, with its top image climbing and looser limits for the others, to 0.04 eV/Å or for 80 steps. A band that passes a resting place is split there. A top image that hasn't settled is then moved on its own, by BFGS. A hop is given up if its ends relax to other places, if over 0.12 eV/Å is left on its top image, or if an atom jumps over 2.2 Å between images. In a larger cell BFGS relaxes each form and saddle to 0.01 eV/Å or for 110 steps, with a saddle kept from moving along its unstable mode, or along its band if none is found. It counts as lost there if its fastest atom's distance to one of its 4 nearest neighbours changes by over 0.3 Å. Any band still running 120 minutes into the search is stopped, and so is any relaxation at 180 minutes. Fixed settings of the denser bands in PET-OMat: up to 12 hops that still have no saddle, and may decide the easiest path or the barrier that was asked for, get such bands from two starts, and keep the lower. Those have 7 to 35 images between their ends, whatever number the run has set, and springs of 5 eV/Å². FIRE moves them whole for up to 250 steps, and only then do their top images climb, by BFGS. They are given up 220 minutes into the search, and in this potential the search's other two limits on time are 180 minutes longer than usual. Within one search, any second potential only recalculates the energies, with no atom moved, and its figures aren't given here.", "The remaining notes are on the crystal's structure and ground state.", "The crystal lies 13 meV per atom above another structure of this formula, one built by analogy with a form of TiS, in space group P-6m2.", "DFT often gives a metal weak moments that the real one lacks, so this one's may not be real."]}, "run_times": {"this_calculation": ["The learned potential PET-OMat, relaxations and nudged elastic bands for an interstitial's hops, then single points of the smaller cell in MACE-MPA-0 (49 atoms, at least 10 paths, minima and saddles relaxed again with 289 atoms): 32 min on 16 vCPUs (AMD EPYC)."]}}